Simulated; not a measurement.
{"formula": "CsSCN", "space_group": "Pnma", "property": "the elastic constants, and the bulk, shear and Young's moduli, in HSE06+D3", "method": {"name": "small strains in HSE06, starting from the crystal as relaxed in HSE06+D3", "program": "dft", "run_in": "HSE06+D3", "as_run": ["The DFT code strained the relaxed crystal in HSE06+D3. Its stresses are corrected for a coarse k-mesh by runs of r²SCAN+rVV10."], "in_general": "The crystal is relaxed in HSE06, with D3 dispersion if its ground state is in HSE06+D3 or has layers, chains or molecules, and strained slightly along each independent direction, in its magnetic order. Each cell's atoms are relaxed on a coarse k-mesh, and r²SCAN's change of stress on a fine one corrects for that, except in magnetic, correlated or nearly gapless insulators. The moduli are Hill's means at 0 K. The DFT code relaxes the crystal and each strained cell's atoms, and gives the stresses. Our own scripts combine them and fit the constants."}, "notes": ["The DFT code strained the relaxed crystal in HSE06+D3. Its stresses are corrected for a coarse k-mesh by runs of r²SCAN+rVV10."], "caution": "Some of these results are doubtful; see the notes after them.", "structure": {"cell": {"a": 7.916, "b": 6.226, "c": 8.297}, "sites": [["Cs", "4c", 0.1736, 0.25, 0.1073], ["C", "4c", 0.168, 0.25, 0.5592], ["N", "4c", 0.282, 0.25, 0.469], ["S", "4c", 0.0127, 0.25, 0.6885]], "relaxed_in": "HSE06+D3", "starting_structure": "a calculated one from the Materials Project"}, "values": {"bulk_modulus_in_HSE06+D3_in_GPa": 15, "shear_modulus_in_HSE06+D3_in_GPa": 5, "Young's_modulus_in_HSE06+D3_in_GPa": 13}, "notes_on_the_results": {"notes": ["Elastic constants in GPa (atoms relaxed under strains of about 1%, x along a and y in the plane of a and b): C₁₁ = 21.1, C₁₂ = 7.4, C₁₃ = 16.7, C₂₂ = 25.3, C₂₃ = 5.8, C₃₃ = 31.0, C₄₄ = 1.8, C₅₅ = 9.2, C₆₆ = 3.1.", "A polycrystal, by Hill's mean: bulk modulus 14.9 GPa, shear modulus 4.9 GPa, Young's modulus 13.2 GPa, Poisson's ratio 0.35. The crystal is so anisotropic that the mean is only a rough guide, since Reuss's and Voigt's bounds put the shear modulus between 3.8 and 6.0 GPa.", "Held at the hybrid's lattice and not its own, and with its atoms relaxed, r²SCAN+rVV10 gives a bulk modulus of 16.2 GPa and a shear modulus of 5.8 GPa."]}, "run_times": {"this_calculation": ["r²SCAN+rVV10 relaxation in a fixed cell for the elastic constants, 7 runs (16 atoms, 48 k-points): from 9 s to 23 s (both of those: 5 steps) on 16 vCPUs, summing to 92 s.", "HSE06+D3 relaxation in a fixed cell for the elastic constants, 6 runs (16 atoms, 12 k-points, 4 steps): 11 to 22 s each on 16 vCPUs, summing to 1.7 min.", "r²SCAN+rVV10 single point for the elastic constants, 12 runs (16 atoms): from 7 s (12 k-points) to 18 s (48 k-points) on 4 vCPUs (Intel Xeon), summing to 2.2 min.", "Together these used 61 vCPU-minutes."]}}